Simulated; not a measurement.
{"material": "Al₀.₅₆₂₅Ga₀.₄₃₇₅Sb/Zn₀.₁₈₇₅Cd₀.₈₁₂₅Se₀.₇₅Te₀.₂₅ on GaSb(110)", "family": "junctions between semiconductors of different families", "design": {"substrate": "GaSb", "face": "110", "first": "Al0.5625Ga0.4375Sb", "second": "Zn0.1875Cd0.8125Se0.75Te0.25"}, "junction": "Al₀.₅₆₂₅Ga₀.₄₃₇₅Sb/Zn₀.₁₈₇₅Cd₀.₈₁₂₅Se₀.₇₅Te₀.₂₅ on GaSb(110)", "substrate": "GaSb", "face": "110", "method": "VASP. Each layer is strained to the substrate's lattice and relaxed in r²SCAN+rVV10. Its band edges are HSE06's, plus the shift that spin–orbit coupling gives the valence edge in r²SCAN. A superlattice of the two, relaxed in r²SCAN, lines them up. An alloy's conduction edge is the centre of its lowest unfolded valley. Its valence edge comes from the centre of its cell's three top levels, split again by the standard three-band formula, with its parents' calculated splitting under this strain and the cell's own strength of spin–orbit coupling.", "check_against_measurements": {"summary": "Against 14 measured junctions between families, the barrier for holes missed by 0.38 eV on average and by up to 0.75. Ten have germanium or its tin alloy as one side, six of them from one laboratory, and all ten steps came out too large in size. Only two join a III–V to a II–VI, and both came out about 0.2 eV too small. The other two, with silicon and copper chloride, came out 0.6 eV too small, and silicon-rich layers were left out of these rules after that was seen. Ten were measured on (001), where the offset depends on the interface's make-up, and all were calculated on (110). Barriers for electrons missed by 0.34 on average, their changes were no better than predicting none, and the gaps weren't scored.", "properties": {"barrier for holes": {"bar": "missed, with values 0.38 eV off on average against a bar of 0.34, though its error in a change is 0.17 where predicting no change has 0.49", "least_change_taken_as_resolved": "0.65 eV"}}, "failed": {"barrier for electrons": "an error in a change of 0.34 eV, against a bar of 0.17 and 0.33 for predicting no change"}}, "limits": "The atoms are at rest and the interfaces abrupt. Each layer is taken as coherent and uniform, whether or not it could be grown so. This method's gaps are mostly too small, by up to about 0.3 eV in cubic III–V compounds, 0.5 in cubic II–VI ones and 0.9 in ZnO, so it can close a narrow gap that is really open. Real interfaces between families mix and dope each other, which is left out. Against the centre of the top levels in cells of 256 atoms, in r²SCAN without spin–orbit coupling, an alloy's valence edge was mostly within 0.04 eV, but up to 0.12 too low in alloys of very unlike anions, whose highest, partly localised level lay up to 0.18 above it. The small cell also mixes the valleys, so the conduction edge can lie 0.3 eV above the cell's lowest level, and is then uncertain by about 0.1.", "definition": "A barrier is the step in energy that a carrier meets in passing from the first layer into the second, as the mean of the superlattice's two interfaces. For electrons it is the second layer's conduction edge less the first's, and for holes the first layer's valence edge less the second's.", "barriers_eV": {"HSE06": {"electrons": -0.947, "holes": 0.978}, "HSE06 with spin–orbit coupling": {"electrons": -0.947, "holes": 1.016}}, "alignment_as_calculated": "of type II, with electrons in the second layer and holes in the first, whose edges lie 0.25 eV apart (within the method's error of touching)", "first_layer": {"material": "Al0.5625Ga0.4375Sb", "cell": "one special quasirandom structure of 32 atoms", "unstrained_a_by_Vegards_law_A": 6.14, "mean_strain_in_plane_percent": -0.5, "strain_along_growth_axis_percent": 0.35, "mean_tensile_stress_in_plane_GPa": -0.7, "mean_bond_lengths_A": {"Al–Sb": 2.659, "Ga–Sb": 2.645}, "band_gap_eV": {"HSE06": 1.401, "HSE06 with spin–orbit coupling": 1.196}, "HSE06_valleys_above_conduction_edge_eV": {"L": [0.1, 0.09, 0.0, 0.0], "Δ": [0.14, 0.14, 0.1], "Γ": [0.14], "X": [0.22, 0.22, 0.18]}, "splitting_of_top_two_valence_bands_from_its_parents_under_this_strain_eV": 0.043, "small_cells_own_highest_level_above_the_valence_edge_eV": -0.001, "structure_before_relaxing": {"cell_A": [[8.639, 0.0, 0.0], [0.0, 12.218, 0.0], [0.0, 0.0, 8.71]], "symbols": ["Al", "Sb", "Al", "Sb", "Al", "Sb", "Ga", "Sb", "Al", "Sb", "Al", "Sb", "Al", "Sb", "Al", "Sb", "Al", "Sb", "Ga", "Sb", "Ga", "Sb", "Ga", "Sb", "Ga", "Sb", "Al", "Sb", "Ga", "Sb", "Ga", "Sb"], "positions_A": [[0.0, 0.0, 1.089], [0.0, 1.527, 3.266], [2.16, 3.054, 3.266], [2.16, 4.582, 1.089], [0.0, 0.0, 5.444], [0.0, 1.527, 7.621], [2.16, 3.054, 7.621], [2.16, 4.582, 5.444], [0.0, 6.109, 1.089], [0.0, 7.636, 3.266], [2.16, 9.164, 3.266], [2.16, 10.691, 1.089], [0.0, 6.109, 5.444], [0.0, 7.636, 7.621], [2.16, 9.164, 7.621], [2.16, 10.691, 5.444], [4.32, 0.0, 1.089], [4.32, 1.527, 3.266], [6.48, 3.054, 3.266], [6.48, 4.582, 1.089], [4.32, 0.0, 5.444], [4.32, 1.527, 7.621], [6.48, 3.054, 7.621], [6.48, 4.582, 5.444], [4.32, 6.109, 1.089], [4.32, 7.636, 3.266], [6.48, 9.164, 3.266], [6.48, 10.691, 1.089], [4.32, 6.109, 5.444], [4.32, 7.636, 7.621], [6.48, 9.164, 7.621], [6.48, 10.691, 5.444]]}, "structure_after_relaxing": {"cell_A": [[8.639, 0.0, 0.0], [0.0, 12.218, 0.0], [0.0, 0.0, 8.713]], "symbols": ["Al", "Sb", "Al", "Sb", "Al", "Sb", "Ga", "Sb", "Al", "Sb", "Al", "Sb", "Al", "Sb", "Al", "Sb", "Al", "Sb", "Ga", "Sb", "Ga", "Sb", "Ga", "Sb", "Ga", "Sb", "Al", "Sb", "Ga", "Sb", "Ga", "Sb"], "positions_A": [[-0.005, 0.012, 1.085], [-0.011, 1.535, 3.267], [2.167, 3.062, 3.271], [2.17, 4.578, 1.078], [-0.004, 0.015, 5.451], [0.0, 1.547, 7.625], [2.169, 3.063, 7.621], [2.168, 4.582, 5.457], [-0.003, 6.109, 1.084], [0.001, 7.629, 3.27], [2.168, 9.164, 3.27], [2.161, 10.69, 1.09], [-0.004, 6.11, 5.451], [-0.011, 7.642, 7.622], [2.165, 9.168, 7.622], [2.17, 10.699, 5.445], [4.325, 0.006, 1.085], [4.329, 1.519, 3.276], [6.469, 3.061, 3.27], [6.47, 4.567, 1.089], [4.326, 0.011, 5.451], [4.32, 1.53, 7.617], [6.471, 3.062, 7.621], [6.473, 4.571, 5.446], [4.325, 6.102, 1.084], [4.32, 7.608, 3.267], [6.473, 9.161, 3.269], [6.478, 10.678, 1.078], [4.325, 6.102, 5.451], [4.327, 7.62, 7.624], [6.469, 9.163, 7.621], [6.47, 10.687, 5.456]]}}, "second_layer": {"material": "Zn0.1875Cd0.8125Se0.75Te0.25", "cell": "one special quasirandom structure of 32 atoms", "unstrained_a_by_Vegards_law_A": 6.132, "mean_strain_in_plane_percent": -0.38, "strain_along_growth_axis_percent": 0.24, "mean_tensile_stress_in_plane_GPa": -0.3, "mean_bond_lengths_A": {"Cd–Se": 2.653, "Cd–Te": 2.787, "Zn–Se": 2.476, "Zn–Te": 2.644}, "band_gap_eV": {"HSE06": 1.432, "HSE06 with spin–orbit coupling": 1.266}, "HSE06_valleys_above_conduction_edge_eV": {"Γ": [0.0], "L": [1.6, 1.61, 1.53, 1.55], "X": [2.17, 2.17, 2.07], "Δ": [2.27, 2.27, 2.19]}, "splitting_of_top_two_valence_bands_from_its_parents_under_this_strain_eV": 0.023, "small_cells_own_highest_level_above_the_valence_edge_eV": 0.087, "structure_before_relaxing": {"cell_A": [[8.639, 0.0, 0.0], [0.0, 12.218, 0.0], [0.0, 0.0, 8.692]], "symbols": ["Cd", "Se", "Zn", "Se", "Cd", "Te", "Zn", "Te", "Cd", "Se", "Zn", "Se", "Cd", "Te", "Cd", "Se", "Cd", "Se", "Cd", "Se", "Cd", "Se", "Cd", "Se", "Cd", "Se", "Cd", "Se", "Cd", "Te", "Cd", "Se"], "positions_A": [[0.0, 0.0, 1.086], [0.0, 1.527, 3.259], [2.16, 3.054, 3.259], [2.16, 4.582, 1.086], [0.0, 0.0, 5.432], [0.0, 1.527, 7.605], [2.16, 3.054, 7.605], [2.16, 4.582, 5.432], [0.0, 6.109, 1.086], [0.0, 7.636, 3.259], [2.16, 9.164, 3.259], [2.16, 10.691, 1.086], [0.0, 6.109, 5.432], [0.0, 7.636, 7.605], [2.16, 9.164, 7.605], [2.16, 10.691, 5.432], [4.32, 0.0, 1.086], [4.32, 1.527, 3.259], [6.48, 3.054, 3.259], [6.48, 4.582, 1.086], [4.32, 0.0, 5.432], [4.32, 1.527, 7.605], [6.48, 3.054, 7.605], [6.48, 4.582, 5.432], [4.32, 6.109, 1.086], [4.32, 7.636, 3.259], [6.48, 9.164, 3.259], [6.48, 10.691, 1.086], [4.32, 6.109, 5.432], [4.32, 7.636, 7.605], [6.48, 9.164, 7.605], [6.48, 10.691, 5.432]]}, "structure_after_relaxing": {"cell_A": [[8.639, 0.0, 0.0], [0.0, 12.218, 0.0], [0.0, 0.0, 8.693]], "symbols": ["Cd", "Se", "Zn", "Se", "Cd", "Te", "Zn", "Te", "Cd", "Se", "Zn", "Se", "Cd", "Te", "Cd", "Se", "Cd", "Se", "Cd", "Se", "Cd", "Se", "Cd", "Se", "Cd", "Se", "Cd", "Se", "Cd", "Te", "Cd", "Se"], "positions_A": [[0.053, -0.063, 1.211], [0.103, 1.607, 3.24], [2.165, 2.944, 3.169], [2.181, 4.348, 1.124], [0.061, -0.028, 5.309], [0.075, 1.546, 7.624], [2.24, 3.025, 7.701], [2.182, 4.366, 5.4], [0.08, 5.997, 1.207], [0.112, 7.738, 3.233], [2.167, 9.14, 3.266], [2.183, 10.599, 1.256], [-0.009, 6.096, 5.31], [-0.013, 7.628, 7.632], [2.161, 9.343, 7.602], [2.183, 10.611, 5.266], [4.256, 0.036, 1.118], [4.219, 1.598, 3.241], [6.478, 2.994, 3.254], [6.474, 4.578, 1.145], [4.248, 0.067, 5.4], [4.219, 1.561, 7.623], [6.385, 3.13, 7.612], [6.474, 4.566, 5.376], [4.253, 6.017, 1.218], [4.206, 7.742, 3.231], [6.471, 9.151, 3.254], [6.45, 10.778, 1.16], [4.344, 6.12, 5.299], [4.338, 7.629, 7.632], [6.483, 9.397, 7.612], [6.451, 10.787, 5.363]]}}, "superlattice_before_relaxing": {"cell_A": [[8.639, 0.0, 0.0], [0.0, 12.218, 0.0], [0.0, 0.0, 34.813]], "symbols": ["Al", "Sb", "Al", "Sb", "Al", "Sb", "Ga", "Sb", "Al", "Sb", "Al", "Sb", "Al", "Sb", "Al", "Sb", "Al", "Sb", "Ga", "Sb", "Ga", "Sb", "Ga", "Sb", "Ga", "Sb", "Al", "Sb", "Ga", "Sb", "Ga", "Sb", "Al", "Sb", "Al", "Sb", "Al", "Sb", "Ga", "Sb", "Al", "Sb", "Al", "Sb", "Al", "Sb", "Al", "Sb", "Al", "Sb", "Ga", "Sb", "Ga", "Sb", "Ga", "Sb", "Ga", "Sb", "Al", "Sb", "Ga", "Sb", "Ga", "Sb", "Cd", "Se", "Zn", "Se", "Cd", "Te", "Zn", "Te", "Cd", "Se", "Zn", "Se", "Cd", "Te", "Cd", "Se", "Cd", "Se", "Cd", "Se", "Cd", "Se", "Cd", "Se", "Cd", "Se", "Cd", "Se", "Cd", "Te", "Cd", "Se", "Cd", "Se", "Zn", "Se", "Cd", "Te", "Zn", "Te", "Cd", "Se", "Zn", "Se", "Cd", "Te", "Cd", "Se", "Cd", "Se", "Cd", "Se", "Cd", "Se", "Cd", "Se", "Cd", "Se", "Cd", "Se", "Cd", "Te", "Cd", "Se"], "positions_A": [[8.634, 0.012, 1.085], [8.628, 1.535, 3.267], [2.167, 3.062, 3.271], [2.17, 4.578, 1.078], [8.635, 0.015, 5.451], [0.0, 1.547, 7.625], [2.169, 3.063, 7.621], [2.168, 4.582, 5.457], [8.636, 6.109, 1.084], [0.001, 7.629, 3.27], [2.168, 9.164, 3.27], [2.161, 10.69, 1.09], [8.636, 6.11, 5.451], [8.628, 7.642, 7.622], [2.165, 9.168, 7.622], [2.17, 10.699, 5.445], [4.325, 0.006, 1.085], [4.329, 1.519, 3.276], [6.469, 3.061, 3.27], [6.47, 4.567, 1.089], [4.326, 0.011, 5.451], [4.32, 1.53, 7.617], [6.471, 3.062, 7.621], [6.473, 4.571, 5.446], [4.325, 6.102, 1.084], [4.32, 7.608, 3.267], [6.473, 9.161, 3.269], [6.478, 10.678, 1.078], [4.325, 6.102, 5.451], [4.327, 7.62, 7.624], [6.469, 9.163, 7.621], [6.47, 10.687, 5.456], [8.634, 0.012, 9.798], [8.628, 1.535, 11.981], [2.167, 3.062, 11.984], [2.17, 4.578, 9.792], [8.635, 0.015, 14.164], [0.0, 1.547, 16.338], [2.169, 3.063, 16.335], [2.168, 4.582, 14.171], [8.636, 6.109, 9.797], [0.001, 7.629, 11.983], [2.168, 9.164, 11.983], [2.161, 10.69, 9.803], [8.636, 6.11, 14.165], [8.628, 7.642, 16.336], [2.165, 9.168, 16.336], [2.17, 10.699, 14.159], [4.325, 0.006, 9.799], [4.329, 1.519, 11.989], [6.469, 3.061, 11.984], [6.47, 4.567, 9.802], [4.326, 0.011, 14.165], [4.32, 1.53, 16.33], [6.471, 3.062, 16.335], [6.473, 4.571, 14.159], [4.325, 6.102, 9.797], [4.32, 7.608, 11.981], [6.473, 9.161, 11.983], [6.478, 10.678, 9.792], [4.325, 6.102, 14.164], [4.327, 7.62, 16.338], [6.469, 9.163, 16.335], [6.47, 10.687, 14.17], [0.053, 12.155, 18.638], [0.103, 1.607, 20.667], [2.165, 2.944, 20.596], [2.181, 4.348, 18.551], [0.061, 12.19, 22.736], [0.075, 1.546, 25.051], [2.24, 3.025, 25.128], [2.182, 4.366, 22.827], [0.08, 5.997, 18.634], [0.112, 7.738, 20.66], [2.167, 9.14, 20.693], [2.183, 10.599, 18.683], [8.631, 6.096, 22.737], [8.626, 7.628, 25.059], [2.161, 9.343, 25.029], [2.183, 10.611, 22.693], [4.256, 0.036, 18.544], [4.219, 1.598, 20.668], [6.478, 2.994, 20.681], [6.474, 4.578, 18.572], [4.248, 0.067, 22.827], [4.219, 1.561, 25.05], [6.385, 3.13, 25.039], [6.474, 4.566, 22.803], [4.253, 6.017, 18.645], [4.206, 7.742, 20.658], [6.471, 9.151, 20.681], [6.45, 10.778, 18.586], [4.344, 6.12, 22.726], [4.338, 7.629, 25.059], [6.483, 9.397, 25.039], [6.451, 10.787, 22.79], [0.053, 12.155, 27.331], [0.103, 1.607, 29.36], [2.165, 2.944, 29.289], [2.181, 4.348, 27.244], [0.061, 12.19, 31.429], [0.075, 1.546, 33.744], [2.24, 3.025, 33.821], [2.182, 4.366, 31.52], [0.08, 5.997, 27.327], [0.112, 7.738, 29.353], [2.167, 9.14, 29.386], [2.183, 10.599, 27.376], [8.631, 6.096, 31.43], [8.626, 7.628, 33.752], [2.161, 9.343, 33.722], [2.183, 10.611, 31.386], [4.256, 0.036, 27.237], [4.219, 1.598, 29.361], [6.478, 2.994, 29.374], [6.474, 4.578, 27.265], [4.248, 0.067, 31.52], [4.219, 1.561, 33.743], [6.385, 3.13, 33.732], [6.474, 4.566, 31.496], [4.253, 6.017, 27.338], [4.206, 7.742, 29.351], [6.471, 9.151, 29.374], [6.45, 10.778, 27.28], [4.344, 6.12, 31.419], [4.338, 7.629, 33.752], [6.483, 9.397, 33.732], [6.451, 10.787, 31.483]]}, "superlattice_after_relaxing": {"cell_A": [[8.639, 0.0, 0.0], [0.0, 12.218, 0.0], [0.0, 0.0, 34.813]], "symbols": ["Al", "Sb", "Al", "Sb", "Al", "Sb", "Ga", "Sb", "Al", "Sb", "Al", "Sb", "Al", "Sb", "Al", "Sb", "Al", "Sb", "Ga", "Sb", "Ga", "Sb", "Ga", "Sb", "Ga", "Sb", "Al", "Sb", "Ga", "Sb", "Ga", "Sb", "Al", "Sb", "Al", "Sb", "Al", "Sb", "Ga", "Sb", "Al", "Sb", "Al", "Sb", "Al", "Sb", "Al", "Sb", "Al", "Sb", "Ga", "Sb", "Ga", "Sb", "Ga", "Sb", "Ga", "Sb", "Al", "Sb", "Ga", "Sb", "Ga", "Sb", "Cd", "Se", "Zn", "Se", "Cd", "Te", "Zn", "Te", "Cd", "Se", "Zn", "Se", "Cd", "Te", "Cd", "Se", "Cd", "Se", "Cd", "Se", "Cd", "Se", "Cd", "Se", "Cd", "Se", "Cd", "Se", "Cd", "Te", "Cd", "Se", "Cd", "Se", "Zn", "Se", "Cd", "Te", "Zn", "Te", "Cd", "Se", "Zn", "Se", "Cd", "Te", "Cd", "Se", "Cd", "Se", "Cd", "Se", "Cd", "Se", "Cd", "Se", "Cd", "Se", "Cd", "Se", "Cd", "Te", "Cd", "Se"], "positions_A": [[8.643, 0.129, 1.21], [8.634, 1.715, 3.334], [2.166, 3.241, 3.338], [2.182, 4.608, 1.063], [8.633, 0.164, 5.489], [-0.001, 1.707, 7.655], [2.17, 3.223, 7.669], [2.161, 4.764, 5.515], [8.665, 6.155, 1.155], [0.01, 7.794, 3.258], [2.169, 9.342, 3.314], [2.178, 10.871, 1.152], [8.634, 6.299, 5.469], [8.627, 7.812, 7.653], [2.162, 9.338, 7.696], [2.166, 10.85, 5.508], [4.304, 0.213, 1.083], [4.319, 1.7, 3.298], [6.466, 3.219, 3.375], [6.474, 4.678, 1.188], [4.327, 0.154, 5.452], [4.321, 1.686, 7.623], [6.47, 3.223, 7.685], [6.477, 4.749, 5.524], [4.309, 6.143, 1.246], [4.311, 7.779, 3.317], [6.469, 9.328, 3.293], [6.452, 10.901, 1.159], [4.324, 6.273, 5.501], [4.322, 7.792, 7.668], [6.465, 9.329, 7.682], [6.474, 10.828, 5.501], [8.636, 0.176, 9.823], [8.628, 1.701, 11.994], [2.164, 3.226, 12.058], [2.17, 4.733, 9.851], [8.638, 0.183, 14.163], [-0.0, 1.669, 16.339], [2.17, 3.15, 16.377], [2.168, 4.751, 14.256], [8.639, 6.27, 9.818], [0.003, 7.794, 11.997], [2.166, 9.332, 12.075], [2.161, 10.856, 9.883], [8.639, 6.286, 14.177], [8.647, 7.77, 16.352], [2.165, 9.291, 16.443], [2.168, 10.863, 14.272], [4.323, 0.174, 9.814], [4.324, 1.684, 12.002], [6.466, 3.222, 12.048], [6.47, 4.73, 9.864], [4.321, 0.18, 14.171], [4.322, 1.643, 16.355], [6.471, 3.163, 16.347], [6.472, 4.746, 14.22], [4.322, 6.262, 9.823], [4.317, 7.778, 11.992], [6.473, 9.326, 12.041], [6.478, 10.848, 9.85], [4.321, 6.279, 14.163], [4.308, 7.748, 16.337], [6.468, 9.241, 16.345], [6.471, 10.854, 14.233], [0.03, 12.079, 18.42], [0.102, 1.408, 20.583], [2.162, 2.758, 20.546], [2.161, 4.326, 18.591], [0.064, 12.04, 22.689], [0.073, 1.377, 25.015], [2.238, 2.856, 25.092], [2.183, 4.177, 22.783], [0.05, 6.007, 18.478], [0.105, 7.572, 20.664], [2.164, 8.943, 20.657], [2.161, 10.426, 18.606], [8.633, 5.904, 22.716], [8.618, 7.455, 25.025], [2.158, 9.165, 24.957], [2.184, 10.455, 22.627], [4.292, -0.139, 18.466], [4.221, 1.408, 20.628], [6.481, 2.817, 20.574], [6.484, 4.453, 18.469], [4.244, -0.08, 22.812], [4.219, 1.398, 25.038], [6.386, 2.971, 24.965], [6.47, 4.38, 22.71], [4.277, 5.991, 18.462], [4.218, 7.576, 20.625], [6.478, 8.985, 20.643], [6.479, 10.531, 18.463], [4.338, 5.94, 22.685], [4.34, 7.454, 25.018], [6.479, 9.236, 24.969], [6.449, 10.641, 22.73], [0.051, 11.991, 27.302], [0.104, 1.427, 29.353], [2.166, 2.768, 29.23], [2.18, 4.183, 27.202], [0.065, 12.015, 31.44], [0.08, 1.459, 33.739], [2.268, 2.973, 33.825], [2.193, 4.183, 31.456], [0.075, 5.834, 27.301], [0.114, 7.557, 29.346], [2.166, 8.97, 29.319], [2.178, 10.423, 27.308], [8.638, 5.9, 31.424], [8.622, 7.523, 33.715], [2.172, 9.283, 33.718], [2.181, 10.437, 31.316], [4.253, -0.137, 27.219], [4.218, 1.417, 29.355], [6.477, 2.818, 29.309], [6.472, 4.404, 27.205], [4.248, -0.124, 31.517], [4.237, 1.428, 33.764], [6.384, 3.092, 33.751], [6.47, 4.395, 31.431], [4.256, 5.858, 27.313], [4.207, 7.565, 29.348], [6.473, 8.973, 29.308], [6.45, 10.604, 27.22], [4.341, 5.951, 31.439], [4.341, 7.511, 33.767], [6.471, 9.333, 33.728], [6.456, 10.619, 31.412]]}, "run_times": ["r²SCAN+rVV10 relaxation of a strained layer in VASP, 2 runs (32 atoms): 976 to 2,585 s each on 16 vCPUs (AMD EPYC).", "r²SCAN and HSE06 levels of a strained layer in VASP, 2 runs (32 atoms): 1,571 to 2,661 s each on 16 vCPUs (AMD EPYC).", "r²SCAN levels of a strained layer, without and with spin–orbit coupling, in VASP, 2 runs (32 atoms): 827 to 1,048 s each on 16 vCPUs (AMD EPYC).", "r²SCAN relaxation of the superlattice in VASP (128 atoms): 3,341 s on 60 vCPUs (AMD EPYC)."]}